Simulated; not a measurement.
{"series": "A free film of Hf0.5Zr0.5O2, 6 layers of cations thick, with 4 in each, at its crystal's own lattice, doped with 1 × (1 Be for Hf and 1 O vacancy) in the cell", "what_changes": "the phase and its face", "about": "These values are gathered from the members' own records, and the series may have further members that aren't given here. A pair of members is compared in the methods that have both. The methods disagree on it if two put it in opposite orders, each by more than any stated margin, and it's otherwise too close to tell if one is within that margin. Signs are counted likewise. A percentage is null where the mean size is within the margin. Agreement between methods doesn't show that they're right.", "quantities": [{"quantity": "the segregation energy from the middle to the top layer, in eV for each atom of the first-named dopant", "methods_and_checks": ["Single points, in VASP unless another code is named, on r²SCAN+rVV10 structures that the learned potential PET-MAD searched, at 0 K with static nuclei. One-shot HSE06 is HSE06's energy and levels on r²SCAN+rVV10's orbitals, without self-consistency. Each member is in the lowest form that was found to keep its phase and its dopants' depth, and their sites in those needn't be alike. r²SCAN+rVV10's segregation energies, against 4 estimated from annealed surfaces (Y in ZrO2 and Al2O3, Ca in MgO and Mg in Al2O3): 143% off on average (our mark is 50%), and 3 are too large in size; 4 of 4 have the right sign. This missed our marks. Their trends across dopants, and the solution energies, are unchecked. A search with twice the effort, from another seed, found a lower form, by over 0.05 eV a cell, in 3 of 35 of the dopants' depths that keep their phase. The largest gain was 1.05 eV a cell, or 70% of their mean solution energy."], "members": [{"member": "monoclinic (P2₁/c), (-111)", "note": "Its record lists doubts. With the dopants in the second layer, the O vacancy has ended at or partly at the top face, so the values there include its own segregation.", "r²SCAN+rVV10": -2.192, "r²SCAN": -2.03, "PBEsol": -1.916, "LDA": -2.067, "one-shot HSE06": -1.974}, {"member": "monoclinic (P2₁/c), (001)", "note": "Its record lists doubts.", "r²SCAN+rVV10": -1.89, "r²SCAN": -1.788, "PBEsol": -1.822, "LDA": -2.006, "one-shot HSE06": -1.787}, {"member": "polar orthorhombic (Pca2₁), (001), with 2 × (OH⁻ added on the polarisation's positive face and H⁺ added on its negative one)", "note": "Its record lists doubts. With the dopants in the middle, the bonds of a face's layer change by 0.50 Å, though the film passes our mark, so the values that count from it include that rearrangement. Its top is the polarisation's negative face.", "r²SCAN+rVV10": -1.498, "r²SCAN": -1.354, "PBEsol": -1.35, "LDA": -1.544, "one-shot HSE06": -1.379}, {"member": "polar orthorhombic (Pca2₁), (100)", "note": "Its record lists doubts. With the dopants in the second layer, a lower form only narrowly fails our mark for keeping the phase, so no value here counts from there. With the dopants in the middle, the bonds of a face's layer change by 0.33 Å, though the film passes our mark, so the values that count from it include that rearrangement.", "r²SCAN+rVV10": -2.28, "r²SCAN": -2.111, "PBEsol": -2.106, "LDA": -2.253, "one-shot HSE06": -1.997}, {"member": "tetragonal (P4₂/nmc), (101)", "note": "Its record lists doubts. With the dopants in the middle, the bonds of a face's layer change by 0.34 Å, though the film passes our mark, so the values that count from it include that rearrangement.", "r²SCAN+rVV10": -1.528, "r²SCAN": -1.435, "PBEsol": -1.333, "LDA": -1.536, "one-shot HSE06": -1.486}], "agreement": {"margin": 0.03, "all methods": {"on_each_member's_sign": {"agree": 5, "disagree": 0}, "on_each_pair's_order": {"agree": 8, "disagree": 0, "too_close_to_tell": 2}}, "r²SCAN against r²SCAN+rVV10": {"on_each_member's_sign": {"agree": 5, "disagree": 0}, "on_each_pair's_order": {"agree": 9, "disagree": 0, "too_close_to_tell": 1}, "mean_difference": 0.134, "mean_absolute_difference_as_percent_of_the_mean_size": 7.1, "mean_absolute_difference_in_changes_between_members_as_percent_of_their_mean_size": 9.5}, "PBEsol against r²SCAN+rVV10": {"on_each_member's_sign": {"agree": 5, "disagree": 0}, "on_each_pair's_order": {"agree": 9, "disagree": 0, "too_close_to_tell": 1}, "mean_difference": 0.172, "mean_absolute_difference_as_percent_of_the_mean_size": 9.2, "mean_absolute_difference_in_changes_between_members_as_percent_of_their_mean_size": 20.8}, "LDA against r²SCAN+rVV10": {"on_each_member's_sign": {"agree": 5, "disagree": 0}, "on_each_pair's_order": {"agree": 9, "disagree": 0, "too_close_to_tell": 1}, "mean_difference": -0.0036, "mean_absolute_difference_as_percent_of_the_mean_size": 3.4, "mean_absolute_difference_in_changes_between_members_as_percent_of_their_mean_size": 24.9}, "one-shot HSE06 against r²SCAN+rVV10": {"on_each_member's_sign": {"agree": 5, "disagree": 0}, "on_each_pair's_order": {"agree": 8, "disagree": 0, "too_close_to_tell": 2}, "mean_difference": 0.153, "mean_absolute_difference_as_percent_of_the_mean_size": 8.1, "mean_absolute_difference_in_changes_between_members_as_percent_of_their_mean_size": 26.8}}}, {"quantity": "the segregation energy from the middle to the second layer, in eV for each atom of the first-named dopant", "methods_and_checks": ["Single points, in VASP unless another code is named, on r²SCAN+rVV10 structures that the learned potential PET-MAD searched, at 0 K with static nuclei. One-shot HSE06 is HSE06's energy and levels on r²SCAN+rVV10's orbitals, without self-consistency. Each member is in the lowest form that was found to keep its phase and its dopants' depth, and their sites in those needn't be alike. r²SCAN+rVV10's segregation energies, against 4 estimated from annealed surfaces (Y in ZrO2 and Al2O3, Ca in MgO and Mg in Al2O3): 143% off on average (our mark is 50%), and 3 are too large in size; 4 of 4 have the right sign. This missed our marks. Their trends across dopants, and the solution energies, are unchecked. A search with twice the effort, from another seed, found a lower form, by over 0.05 eV a cell, in 3 of 35 of the dopants' depths that keep their phase. The largest gain was 1.05 eV a cell, or 70% of their mean solution energy."], "members": [{"member": "monoclinic (P2₁/c), (-111)", "note": "Its record lists doubts. With the dopants in the second layer, the O vacancy has ended at or partly at the top face, so the values there include its own segregation.", "r²SCAN+rVV10": -0.693, "r²SCAN": -0.538, "PBEsol": -0.575, "LDA": -0.76, "one-shot HSE06": -0.476}, {"member": "monoclinic (P2₁/c), (001)", "note": "Its record lists doubts.", "r²SCAN+rVV10": -0.65, "r²SCAN": -0.657, "PBEsol": -0.824, "LDA": -0.805, "one-shot HSE06": -0.815}, {"member": "polar orthorhombic (Pca2₁), (100)", "note": "Its record lists doubts. With the dopants in the second layer, a lower form only narrowly fails our mark for keeping the phase, so no value here counts from there. With the dopants in the middle, the bonds of a face's layer change by 0.33 Å, though the film passes our mark, so the values that count from it include that rearrangement."}, {"member": "tetragonal (P4₂/nmc), (101)", "note": "Its record lists doubts. With the dopants in the middle, the bonds of a face's layer change by 0.34 Å, though the film passes our mark, so the values that count from it include that rearrangement.", "r²SCAN+rVV10": -0.97, "r²SCAN": -0.922, "PBEsol": -0.939, "LDA": -1.131, "one-shot HSE06": -1.001}], "agreement": {"margin": 0.03, "all methods": {"on_each_member's_sign": {"agree": 3, "disagree": 0}, "on_each_pair's_order": {"agree": 2, "disagree": 1}}, "r²SCAN against r²SCAN+rVV10": {"on_each_member's_sign": {"agree": 3, "disagree": 0}, "on_each_pair's_order": {"agree": 2, "disagree": 1}, "mean_difference": 0.0653, "mean_absolute_difference_as_percent_of_the_mean_size": 9.1, "mean_absolute_difference_in_changes_between_members_as_percent_of_their_mean_size": 50.6}, "PBEsol against r²SCAN+rVV10": {"on_each_member's_sign": {"agree": 3, "disagree": 0}, "on_each_pair's_order": {"agree": 2, "disagree": 1}, "mean_difference": -0.00833, "mean_absolute_difference_as_percent_of_the_mean_size": 14.0, "mean_absolute_difference_in_changes_between_members_as_percent_of_their_mean_size": 91.2}, "LDA against r²SCAN+rVV10": {"on_each_member's_sign": {"agree": 3, "disagree": 0}, "on_each_pair's_order": {"agree": 2, "disagree": 1}, "mean_difference": -0.128, "mean_absolute_difference_as_percent_of_the_mean_size": 16.6, "mean_absolute_difference_in_changes_between_members_as_percent_of_their_mean_size": 29.4}, "one-shot HSE06 against r²SCAN+rVV10": {"on_each_member's_sign": {"agree": 3, "disagree": 0}, "on_each_pair's_order": {"agree": 2, "disagree": 1}, "mean_difference": 0.007, "mean_absolute_difference_as_percent_of_the_mean_size": 17.9, "mean_absolute_difference_in_changes_between_members_as_percent_of_their_mean_size": 119.4}}}, {"quantity": "the segregation energy from the second to the top layer, in eV for each atom of the first-named dopant", "methods_and_checks": ["Single points, in VASP unless another code is named, on r²SCAN+rVV10 structures that the learned potential PET-MAD searched, at 0 K with static nuclei. One-shot HSE06 is HSE06's energy and levels on r²SCAN+rVV10's orbitals, without self-consistency. Each member is in the lowest form that was found to keep its phase and its dopants' depth, and their sites in those needn't be alike. r²SCAN+rVV10's segregation energies, against 4 estimated from annealed surfaces (Y in ZrO2 and Al2O3, Ca in MgO and Mg in Al2O3): 143% off on average (our mark is 50%), and 3 are too large in size; 4 of 4 have the right sign. This missed our marks. Their trends across dopants, and the solution energies, are unchecked. A search with twice the effort, from another seed, found a lower form, by over 0.05 eV a cell, in 3 of 35 of the dopants' depths that keep their phase. The largest gain was 1.05 eV a cell, or 70% of their mean solution energy."], "members": [{"member": "monoclinic (P2₁/c), (-111)", "note": "Its record lists doubts. With the dopants in the second layer, the O vacancy has ended at or partly at the top face, so the values there include its own segregation.", "r²SCAN+rVV10": -1.499, "r²SCAN": -1.492, "PBEsol": -1.341, "LDA": -1.307, "one-shot HSE06": -1.498}, {"member": "monoclinic (P2₁/c), (001)", "note": "Its record lists doubts.", "r²SCAN+rVV10": -1.24, "r²SCAN": -1.131, "PBEsol": -0.998, "LDA": -1.201, "one-shot HSE06": -0.972}, {"member": "polar orthorhombic (Pca2₁), (100)", "note": "Its record lists doubts. With the dopants in the second layer, a lower form only narrowly fails our mark for keeping the phase, so no value here counts from there. With the dopants in the middle, the bonds of a face's layer change by 0.33 Å, though the film passes our mark, so the values that count from it include that rearrangement."}, {"member": "tetragonal (P4₂/nmc), (101)", "note": "Its record lists doubts. With the dopants in the middle, the bonds of a face's layer change by 0.34 Å, though the film passes our mark, so the values that count from it include that rearrangement.", "r²SCAN+rVV10": -0.557, "r²SCAN": -0.513, "PBEsol": -0.394, "LDA": -0.406, "one-shot HSE06": -0.485}], "agreement": {"margin": 0.03, "all methods": {"on_each_member's_sign": {"agree": 3, "disagree": 0}, "on_each_pair's_order": {"agree": 3, "disagree": 0}}, "r²SCAN against r²SCAN+rVV10": {"on_each_member's_sign": {"agree": 3, "disagree": 0}, "on_each_pair's_order": {"agree": 3, "disagree": 0}, "mean_difference": 0.0533, "mean_absolute_difference_as_percent_of_the_mean_size": 4.9, "mean_absolute_difference_in_changes_between_members_as_percent_of_their_mean_size": 10.8}, "PBEsol against r²SCAN+rVV10": {"on_each_member's_sign": {"agree": 3, "disagree": 0}, "on_each_pair's_order": {"agree": 3, "disagree": 0}, "mean_difference": 0.188, "mean_absolute_difference_as_percent_of_the_mean_size": 17.1, "mean_absolute_difference_in_changes_between_members_as_percent_of_their_mean_size": 8.9}, "LDA against r²SCAN+rVV10": {"on_each_member's_sign": {"agree": 3, "disagree": 0}, "on_each_pair's_order": {"agree": 3, "disagree": 0}, "mean_difference": 0.127, "mean_absolute_difference_as_percent_of_the_mean_size": 11.6, "mean_absolute_difference_in_changes_between_members_as_percent_of_their_mean_size": 16.2}, "one-shot HSE06 against r²SCAN+rVV10": {"on_each_member's_sign": {"agree": 3, "disagree": 0}, "on_each_pair's_order": {"agree": 3, "disagree": 0}, "mean_difference": 0.114, "mean_absolute_difference_as_percent_of_the_mean_size": 10.3, "mean_absolute_difference_in_changes_between_members_as_percent_of_their_mean_size": 28.3}}}, {"quantity": "the solution energy in the middle, against the dopants' and the host's own compounds, in eV for each atom of the first-named dopant", "methods_and_checks": ["Single points, in VASP unless another code is named, on r²SCAN+rVV10 structures that the learned potential PET-MAD searched, at 0 K with static nuclei. One-shot HSE06 is HSE06's energy and levels on r²SCAN+rVV10's orbitals, without self-consistency. Each member is in the lowest form that was found to keep its phase and its dopants' depth, and their sites in those needn't be alike. r²SCAN+rVV10's segregation energies, against 4 estimated from annealed surfaces (Y in ZrO2 and Al2O3, Ca in MgO and Mg in Al2O3): 143% off on average (our mark is 50%), and 3 are too large in size; 4 of 4 have the right sign. This missed our marks. Their trends across dopants, and the solution energies, are unchecked. A search with twice the effort, from another seed, found a lower form, by over 0.05 eV a cell, in 3 of 35 of the dopants' depths that keep their phase. The largest gain was 1.05 eV a cell, or 70% of their mean solution energy."], "members": [{"member": "monoclinic (P2₁/c), (-111)", "note": "Its record lists doubts. With the dopants in the second layer, the O vacancy has ended at or partly at the top face, so the values there include its own segregation.", "r²SCAN+rVV10": 3.27, "r²SCAN": 3.068, "PBEsol": 2.975, "LDA": 3.215, "one-shot HSE06": 2.974}, {"member": "monoclinic (P2₁/c), (001)", "note": "Its record lists doubts.", "r²SCAN+rVV10": 2.373, "r²SCAN": 2.299, "PBEsol": 2.289, "LDA": 2.456, "one-shot HSE06": 2.354}, {"member": "polar orthorhombic (Pca2₁), (001), with 2 × (OH⁻ added on the polarisation's positive face and H⁺ added on its negative one)", "note": "Its record lists doubts. With the dopants in the middle, the bonds of a face's layer change by 0.50 Å, though the film passes our mark, so the values that count from it include that rearrangement. Its top is the polarisation's negative face.", "r²SCAN+rVV10": 1.667, "r²SCAN": 1.394, "PBEsol": 1.399, "LDA": 1.749, "one-shot HSE06": 1.251}, {"member": "polar orthorhombic (Pca2₁), (100)", "note": "Its record lists doubts. With the dopants in the second layer, a lower form only narrowly fails our mark for keeping the phase, so no value here counts from there. With the dopants in the middle, the bonds of a face's layer change by 0.33 Å, though the film passes our mark, so the values that count from it include that rearrangement.", "r²SCAN+rVV10": 2.513, "r²SCAN": 2.337, "PBEsol": 2.249, "LDA": 2.423, "one-shot HSE06": 2.221}, {"member": "tetragonal (P4₂/nmc), (101)", "note": "Its record lists doubts. With the dopants in the middle, the bonds of a face's layer change by 0.34 Å, though the film passes our mark, so the values that count from it include that rearrangement.", "r²SCAN+rVV10": 2.584, "r²SCAN": 2.347, "PBEsol": 2.272, "LDA": 2.644, "one-shot HSE06": 2.241}], "agreement": {"margin": 0.03, "all methods": {"on_each_member's_sign": {"agree": 5, "disagree": 0}, "on_each_pair's_order": {"agree": 7, "disagree": 2, "too_close_to_tell": 1}}, "r²SCAN against r²SCAN+rVV10": {"on_each_member's_sign": {"agree": 5, "disagree": 0}, "on_each_pair's_order": {"agree": 9, "disagree": 0, "too_close_to_tell": 1}, "mean_difference": -0.192, "mean_absolute_difference_as_percent_of_the_mean_size": 7.8, "mean_absolute_difference_in_changes_between_members_as_percent_of_their_mean_size": 13.4}, "PBEsol against r²SCAN+rVV10": {"on_each_member's_sign": {"agree": 5, "disagree": 0}, "on_each_pair's_order": {"agree": 7, "disagree": 1, "too_close_to_tell": 2}, "mean_difference": -0.245, "mean_absolute_difference_as_percent_of_the_mean_size": 9.9, "mean_absolute_difference_in_changes_between_members_as_percent_of_their_mean_size": 14.3}, "LDA against r²SCAN+rVV10": {"on_each_member's_sign": {"agree": 5, "disagree": 0}, "on_each_pair's_order": {"agree": 9, "disagree": 1}, "mean_difference": 0.016, "mean_absolute_difference_as_percent_of_the_mean_size": 3.0, "mean_absolute_difference_in_changes_between_members_as_percent_of_their_mean_size": 14.1}, "one-shot HSE06 against r²SCAN+rVV10": {"on_each_member's_sign": {"agree": 5, "disagree": 0}, "on_each_pair's_order": {"agree": 7, "disagree": 2, "too_close_to_tell": 1}, "mean_difference": -0.273, "mean_absolute_difference_as_percent_of_the_mean_size": 11.0, "mean_absolute_difference_in_changes_between_members_as_percent_of_their_mean_size": 24.7}}}, {"quantity": "the solution energy in the top layer, against the dopants' and the host's own compounds, in eV for each atom of the first-named dopant", "methods_and_checks": ["Single points, in VASP unless another code is named, on r²SCAN+rVV10 structures that the learned potential PET-MAD searched, at 0 K with static nuclei. One-shot HSE06 is HSE06's energy and levels on r²SCAN+rVV10's orbitals, without self-consistency. Each member is in the lowest form that was found to keep its phase and its dopants' depth, and their sites in those needn't be alike. r²SCAN+rVV10's segregation energies, against 4 estimated from annealed surfaces (Y in ZrO2 and Al2O3, Ca in MgO and Mg in Al2O3): 143% off on average (our mark is 50%), and 3 are too large in size; 4 of 4 have the right sign. This missed our marks. Their trends across dopants, and the solution energies, are unchecked. A search with twice the effort, from another seed, found a lower form, by over 0.05 eV a cell, in 3 of 35 of the dopants' depths that keep their phase. The largest gain was 1.05 eV a cell, or 70% of their mean solution energy."], "members": [{"member": "monoclinic (P2₁/c), (-111)", "note": "Its record lists doubts. With the dopants in the second layer, the O vacancy has ended at or partly at the top face, so the values there include its own segregation.", "r²SCAN+rVV10": 1.077, "r²SCAN": 1.038, "PBEsol": 1.059, "LDA": 1.148, "one-shot HSE06": 1.0}, {"member": "monoclinic (P2₁/c), (001)", "note": "Its record lists doubts.", "r²SCAN+rVV10": 0.483, "r²SCAN": 0.511, "PBEsol": 0.467, "LDA": 0.45, "one-shot HSE06": 0.567}, {"member": "polar orthorhombic (Pca2₁), (001), with 2 × (OH⁻ added on the polarisation's positive face and H⁺ added on its negative one)", "note": "Its record lists doubts. With the dopants in the middle, the bonds of a face's layer change by 0.50 Å, though the film passes our mark, so the values that count from it include that rearrangement. Its top is the polarisation's negative face.", "r²SCAN+rVV10": 0.169, "r²SCAN": 0.04, "PBEsol": 0.049, "LDA": 0.205, "one-shot HSE06": -0.128}, {"member": "polar orthorhombic (Pca2₁), (100)", "note": "Its record lists doubts. With the dopants in the second layer, a lower form only narrowly fails our mark for keeping the phase, so no value here counts from there. With the dopants in the middle, the bonds of a face's layer change by 0.33 Å, though the film passes our mark, so the values that count from it include that rearrangement.", "r²SCAN+rVV10": 0.233, "r²SCAN": 0.226, "PBEsol": 0.143, "LDA": 0.17, "one-shot HSE06": 0.224}, {"member": "tetragonal (P4₂/nmc), (101)", "note": "Its record lists doubts. With the dopants in the middle, the bonds of a face's layer change by 0.34 Å, though the film passes our mark, so the values that count from it include that rearrangement.", "r²SCAN+rVV10": 1.056, "r²SCAN": 0.911, "PBEsol": 0.939, "LDA": 1.108, "one-shot HSE06": 0.756}], "agreement": {"margin": 0.03, "all methods": {"on_each_member's_sign": {"agree": 4, "disagree": 1}, "on_each_pair's_order": {"agree": 8, "disagree": 1, "too_close_to_tell": 1}}, "r²SCAN against r²SCAN+rVV10": {"on_each_member's_sign": {"agree": 5, "disagree": 0}, "on_each_pair's_order": {"agree": 9, "disagree": 0, "too_close_to_tell": 1}, "mean_difference": -0.0584, "mean_absolute_difference_as_percent_of_the_mean_size": 11.5, "mean_absolute_difference_in_changes_between_members_as_percent_of_their_mean_size": 17.7}, "PBEsol against r²SCAN+rVV10": {"on_each_member's_sign": {"agree": 5, "disagree": 0}, "on_each_pair's_order": {"agree": 9, "disagree": 0, "too_close_to_tell": 1}, "mean_difference": -0.0722, "mean_absolute_difference_as_percent_of_the_mean_size": 12.0, "mean_absolute_difference_in_changes_between_members_as_percent_of_their_mean_size": 11.6}, "LDA against r²SCAN+rVV10": {"on_each_member's_sign": {"agree": 5, "disagree": 0}, "on_each_pair's_order": {"agree": 8, "disagree": 1, "too_close_to_tell": 1}, "mean_difference": 0.0126, "mean_absolute_difference_as_percent_of_the_mean_size": 8.4, "mean_absolute_difference_in_changes_between_members_as_percent_of_their_mean_size": 13.4}, "one-shot HSE06 against r²SCAN+rVV10": {"on_each_member's_sign": {"agree": 4, "disagree": 1}, "on_each_pair's_order": {"agree": 9, "disagree": 0, "too_close_to_tell": 1}, "mean_difference": -0.12, "mean_absolute_difference_as_percent_of_the_mean_size": 25.4, "mean_absolute_difference_in_changes_between_members_as_percent_of_their_mean_size": 40.0}}}, {"quantity": "the change in the top's vacuum level over the bottom's, with the dopants in the top layer, in eV", "methods_and_checks": [{"for": ["monoclinic (P2₁/c), (-111)", "monoclinic (P2₁/c), (001)", "polar orthorhombic (Pca2₁), (100)", "tetragonal (P4₂/nmc), (101)"], "about": "Single points, in VASP unless another code is named, on r²SCAN+rVV10 structures that the learned potential PET-MAD searched, at 0 K with static nuclei. One-shot HSE06 is HSE06's energy and levels on r²SCAN+rVV10's orbitals, without self-consistency. Each member is in the lowest form that was found to keep its phase and its dopants' depth, and their sites in those needn't be alike. It hasn't been checked against measurements. A search with twice the effort, from another seed, found a lower form, by over 0.05 eV a cell, in 3 of 35 of the dopants' depths that keep their phase. The largest gain was 1.05 eV a cell, or 70% of their mean solution energy. A doped film often has several nearly tied forms, and which is lowest can change the vacuum's step by 1 eV, or as much as its whole size."}, {"for": ["polar orthorhombic (Pca2₁), (001), with 2 × (OH⁻ added on the polarisation's positive face and H⁺ added on its negative one)"], "about": "Single points, in VASP unless another code is named, on r²SCAN+rVV10 structures that the learned potential PET-MAD searched, at 0 K with static nuclei. One-shot HSE06 is HSE06's energy and levels on r²SCAN+rVV10's orbitals, without self-consistency. Each member is in the lowest form that was found to keep its phase and its dopants' depth, and their sites in those needn't be alike. It hasn't been checked against measurements. A search with twice the effort, from another seed, found a lower form, by over 0.05 eV a cell, in 3 of 35 of the dopants' depths that keep their phase. The largest gain was 1.05 eV a cell, or 70% of their mean solution energy. With hydrogen on the faces, the levels depend on which of several nearly tied arrangements is lowest. In 33 of our first 94 watered films with several forms, those within 0.1 eV of each other differed by over 0.5 eV in the vacuum's step, and by up to 1.9 eV, or 30% of an ionisation energy. A doped film often has several nearly tied forms, and which is lowest can change the vacuum's step by 1 eV, or as much as its whole size."}], "members": [{"member": "monoclinic (P2₁/c), (-111)", "note": "Its record lists doubts. With the dopants in the second layer, the O vacancy has ended at or partly at the top face, so the values there include its own segregation.", "r²SCAN+rVV10": 0.27, "r²SCAN": 0.27, "PBEsol": 0.24, "LDA": 0.24}, {"member": "monoclinic (P2₁/c), (001)", "note": "Its record lists doubts. "}, {"member": "polar orthorhombic (Pca2₁), (001), with 2 × (OH⁻ added on the polarisation's positive face and H⁺ added on its negative one)", "note": "Its record lists doubts. With the dopants in the middle, the bonds of a face's layer change by 0.50 Å, though the film passes our mark, so the values that count from it include that rearrangement. Its top is the polarisation's negative face.", "r²SCAN+rVV10": 0.3, "r²SCAN": 0.3, "PBEsol": 0.27, "LDA": 0.27}, {"member": "polar orthorhombic (Pca2₁), (100)", "note": "Its record lists doubts. With the dopants in the second layer, a lower form only narrowly fails our mark for keeping the phase, so no value here counts from there. With the dopants in the middle, the bonds of a face's layer change by 0.33 Å, though the film passes our mark, so the values that count from it include that rearrangement.", "r²SCAN+rVV10": -0.02, "r²SCAN": -0.01, "PBEsol": -0.03, "LDA": -0.03}, {"member": "tetragonal (P4₂/nmc), (101)", "note": "Its record lists doubts. With the dopants in the middle, the bonds of a face's layer change by 0.34 Å, though the film passes our mark, so the values that count from it include that rearrangement.", "r²SCAN+rVV10": -0.07, "r²SCAN": -0.06, "PBEsol": -0.09, "LDA": -0.1}]}]}